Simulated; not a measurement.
{"formula": "C14H14Cl2CuN2O", "space_group": "P2_1", "property": "relaxed structure and formation energy", "method": {"name": "r²SCAN+rVV10", "program": "dft", "known_error": "On molecular and organic crystals with hydrogen in our tests, none with a Hubbard U, it put 14 formation energies 0.1 eV per atom below their measured enthalpies, and made volumes 5% too small, on average. Its competing phases and elements may have used any of our builds. Put on one zero, their energies agreed within 0.13 meV per atom in nine of ten, but about one magnetic run in fifty ended in another state."}, "notes": ["The hull is built from a list of measured and predicted phases of these elements, in the same method. Most of those were relaxed by a learned potential and then loosely by DFT, which in a few left the potential's cell as it was.", "In our tests the cohesive energies of 22 transition metals missed by 0.4 eV per atom on average, and a compound carries its elements' errors in proportion.", "The formation energy leaves out zero-point energy, which matters with so much hydrogen.", "The cohesive energy is relative to free atoms, and not to free molecules.", "An organic compound can lie far above the hull and still keep, since its bonds change only over high barriers.", "The groups are judged by their atoms' distances, and leave out bonds to metals.", "A label such as N1 counts that element's sites, in the structure's order.", "The formation energy is relative to N₂ molecules, H₂ molecules, fcc Cu, graphite, O₂ molecules and Cl₂ molecules.", "Our list of phases has no other structure of this formula, so none was compared.", "r²SCAN binds monovalent Cu in oxides too weakly against divalent Cu and the metal, by about 0.1 eV for each Cu atom in our test against measurement. So it makes Cu₂O unstable against CuO and Cu, though the real one is stable. r²SCAN binds monovalent Cu in halides too weakly against divalent Cu and the metal, by 0.3 to 0.5 eV for each Cu atom in our tests against measurement. So it makes the real CuCl, CuBr and CuI unstable, and halides with less Cu too stable.", "Without a U, the gap in r²SCAN+rVV10 of a compound with moments on an open d shell can be several times too narrow.", "r²SCAN+rVV10 can choose the wrong magnetic order, or give one to a crystal that really has none."], "structure": {"cell": {"a": 9.326, "b": 7.923, "c": 9.724, "beta": 104.88}, "sites": [["N", "2a", 0.1479, -0.0011, 0.3863], ["N", "2a", 0.1863, 0.0732, 0.1261], ["H", "2a", 0.0204, 0.3924, 0.3593], ["H", "2a", 0.1154, 0.1656, 0.7802], ["H", "2a", 0.1455, 0.6519, 0.1982], ["H", "2a", 0.2447, 0.4441, 0.5544], ["H", "2a", 0.2416, 0.884, 0.7272], ["H", "2a", 0.3176, 0.5997, 0.0455], ["H", "2a", 0.3338, 0.0425, 0.6533], ["H", "2a", 0.3539, 0.5234, 0.8077], ["H", "2a", 0.34, 0.8316, 0.5998], ["H", "2a", 0.3742, 0.1754, 0.8898], ["H", "2a", 0.4195, -0.0034, 0.0031], ["H", "2a", 0.4314, 0.2011, 0.0771], ["H", "2a", 0.448, 0.499, 0.4688], ["H", "2a", 0.4917, 0.6864, 0.4571], ["Cu", "2a", 0.3408, 0.0712, 0.3074], ["C", "2a", 0.0102, 0.4314, 0.4632], ["C", "2a", 0.0257, 0.0233, 0.278], ["C", "2a", 0.046, 0.0634, 0.1405], ["C", "2a", 0.052, 0.6289, 0.1075], ["C", "2a", 0.0788, 0.5908, 0.975], ["C", "2a", 0.0916, 0.1359, 0.8808], ["C", "2a", 0.12, 0.5081, 0.7062], ["C", "2a", 0.1351, 0.4599, 0.5714], ["C", "2a", 0.1318, 0.9536, 0.5134], ["C", "2a", 0.2113, 0.1088, 0.0004], ["C", "2a", 0.2244, 0.578, 0.9544], ["C", "2a", 0.244, 0.5374, 0.8245], ["C", "2a", 0.2688, 0.9263, 0.6303], ["C", "2a", 0.3677, 0.1215, 0.9909], ["O", "2a", 0.4891, 0.5978, 0.5274], ["Cl", "2a", 0.3228, 0.3618, 0.3011], ["Cl", "2a", 0.4447, 0.818, 0.2644]], "relaxed_in": "r²SCAN+rVV10", "before_relaxation": {"source": "a measured one from the Crystallography Open Database", "space_group": "P2_1", "cell": {"a": 9.462, "b": 8.093, "c": 9.823, "beta": 105.38}, "sites": [["N", "2a", 0.1481, 0, 0.3838], ["N", "2a", 0.1859, 0.0777, 0.1265], ["H", "2a", 0.014, 0.3916, 0.383], ["H", "2a", 0.112, 0.1656, 0.791], ["H", "2a", 0.129, 0.6456, 0.186], ["H", "2a", 0.23, 0.4486, 0.568], ["H", "2a", 0.247, 0.8816, 0.712], ["H", "2a", 0.284, 0.6036, 0.022], ["H", "2a", 0.315, 0.0296, 0.648], ["H", "2a", 0.324, 0.5276, 0.818], ["H", "2a", 0.337, 0.8426, 0.605], ["H", "2a", 0.368, 0.1686, 0.908], ["H", "2a", 0.405, 0.0346, 0.003], ["H", "2a", 0.409, 0.1986, 0.067], ["H", "2a", 0.463, 0.5256, 0.48], ["H", "2a", 0.487, 0.6746, 0.476], ["Cu", "2a", 0.3412, 0.0753, 0.3085], ["C", "2a", 0.0093, 0.4311, 0.4702], ["C", "2a", 0.0259, 0.0243, 0.2748], ["C", "2a", 0.0467, 0.0649, 0.1391], ["C", "2a", 0.0498, 0.6291, 0.1073], ["C", "2a", 0.0768, 0.5909, 0.9762], ["C", "2a", 0.0903, 0.1375, 0.8825], ["C", "2a", 0.1164, 0.5074, 0.7105], ["C", "2a", 0.1322, 0.4581, 0.5778], ["C", "2a", 0.1318, 0.9542, 0.5091], ["C", "2a", 0.2102, 0.1139, 0.0023], ["C", "2a", 0.2203, 0.5764, 0.9567], ["C", "2a", 0.24, 0.5359, 0.8303], ["C", "2a", 0.2664, 0.9261, 0.6262], ["C", "2a", 0.3638, 0.1292, 0.9934], ["O", "2a", 0.4923, 0.5992, 0.5247], ["Cl", "2a", 0.3176, 0.3583, 0.3088], ["Cl", "2a", 0.4418, 0.8283, 0.2648]]}}, "values": {"formation_energy_eV_per_atom": -0.208, "energy_above_hull_meV_per_atom": 173, "cohesive_energy_eV_per_atom": 4.91, "band_gap_eV": 1.5, "gap_is_direct": false, "least_direct_gap_eV": 1.51, "density_g_per_cm3": 1.73, "volume_Å3_per_atom": 10.21, "magnetic_order": "antiferromagnetic", "kind_of_order_is_decided_in_this_method": true, "net_moment_μB_per_formula_unit": 0.0, "covalent_groups_of_non_metals_per_formula_unit": {"C14H12N2": 1, "H2O": 1}, "dimensions_of_bonding": 0, "is_polar": true, "nearest_neighbours_Å": {"H–O": 0.98, "H–C": 1.08, "N–C": 1.33, "C–C": 1.36, "Cu–O": 1.96, "H–Cl": 2.06}, "neighbours": {"N1 and N2": "2 C at 1.33 to 1.35 Å (119 to 121° apart) and 1 Cu at 1.97 to 2.21 Å", "H1, H2, H3, H4, H5, H6, H7, H8, H9, H10, H11 and H12": "1 C at 1.08 to 1.09 Å", "H13 and H14": "1 O at 0.98 to 0.99 Å, facing 1 Cl at 2.06 to 2.09 Å (O–H···Cl 159 to 160°)", "Cu": "1 O at 1.96 Å, 2 N at 1.97 and 2.21 Å and 2 Cl at 2.31 Å [distorted CuON₂Cl₂ square pyramid]", "C1, C4, C6, C8, C11 and C12": "1 H at 1.08 Å and 2 C at 1.36 to 1.43 Å (C–C–C 119 to 121°)", "C2, C3, C9 and C10": "1 N at 1.33 to 1.35 Å and 2 C at 1.41 to 1.49 Å", "C5 and C7": "3 C at 1.41 to 1.43 Å", "C13 and C14": "3 H at 1.09 Å and 1 C at 1.49 Å", "O": "2 H at 0.98 and 0.99 Å (104° apart) and 1 Cu at 1.96 Å", "Cl1 and Cl2": "1 H at 2.06 to 2.09 Å (bonded to another atom) and 1 Cu at 2.31 Å"}, "lowest_mixture_of_other_formulas": [{"formula": "C", "share_of_atoms": 0.382}, {"formula": "NH4Cl", "space_group": "P-43m", "share_of_atoms": 0.353, "formation_energy_eV_per_atom": -0.706, "structure_is_from": "the Materials Project"}, {"formula": "CH4", "space_group": "I-43m", "share_of_atoms": 0.147, "formation_energy_eV_per_atom": -0.258, "structure_is_from": "the Materials Project"}, {"formula": "H2O", "space_group": "R-3", "share_of_atoms": 0.088, "formation_energy_eV_per_atom": -1.067, "structure_is_from": "the Materials Project"}, {"formula": "Cu", "share_of_atoms": 0.029}], "energy_above_that_mixture_meV_per_atom": 173}, "measured": ["Measured at 180 K: a = 9.462 Å, b = 8.093 Å, c = 9.823 Å and β = 105.38° (Lemoine et al., Acta Crystallographica E, 2003; COD 2202159). The relaxed volume is 4.2% smaller. In the measured cell, the relaxed fractional coordinates put every atom but H within 0.11 Å of its measured place, and every H within 0.34 Å. A measured place of H is often rough, above all where it was found with X-rays, which hardly see H and put it too near the atom that it is bonded to."], "notes_on_the_results": {"notes": ["DFT reaches this structure both by itself and after a learned potential has taken the relaxation's first steps. No distortion of lower symmetry was looked for, except any that an order of spins or orbitals brings, so the crystal may be unstable against one.", "The strongest bonds, judged by their lengths, form separate CuC₁₄ON₂H₁₄Cl₂ groups, and the shortest contact between those is H–Cl at 2.06 Å. Between atoms other than H it is O–Cl at 3.00 Å.", "The band gap is indirect, from the zone-boundary point k = (0.5, 0.5, 0) to the zone-boundary point k = (0.5, 0, −0.5). The least direct gap lies at the zone-boundary point k = (0.5, 0, −0.5). Here k is in the reciprocal axes of the conventional cell."]}, "run_times": {"relaxation_and_ground_state": ["The learned potential PET-MAD, first guess at the structure, which DFT may not use (68 atoms): 41 s on 4 vCPUs (AMD EPYC).", "r²SCAN+rVV10 single point, 16 runs: from 8 s (68 atoms, 12 k-points, light settings) to 62 s (136 atoms, 9 k-points, spin-polarised, light settings) on 16 vCPUs, summing to 6.6 min.", "r²SCAN+rVV10 relaxation, 4 runs (68 atoms, spin-polarised): from 74 s (60 k-points, 2 steps) to 1.7 min (18 k-points, 11 steps) on 16 vCPUs (AMD EPYC), summing to 5.8 min.", "r²SCAN+rVV10 single point with band energies, 2 runs (68 atoms, 60 k-points, spin-polarised): 2.1 min (bands at 96 k-points) and 2.9 min (bands at 69 k-points) on 16 vCPUs (AMD EPYC).", "Together these used 4.7 vCPU-hours."]}}